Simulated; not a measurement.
{"formula": "BiNiIn2O6", "space_group": "R3", "property": "magnetic ground state among collinear orders", "method": {"name": "r²SCAN+U (U = 2.4 eV on Ni)", "program": "dft", "known_error": "On oxides and halides with a U in our tests, it told rightly whether a magnet has a net moment or is an antiferromagnet in 158 of 184, missed measured ordered moments by 0.3 μB on average, and gave an order to 10 of 11 that really have none. Its competing phases and elements may have used any of our builds. Put on one zero, their energies agreed within 0.13 meV per atom in nine of ten, but about one magnetic run in fifty ended in another state."}, "notes": ["The moments are spins alone, and a site's is that within a sphere whose radius is about 0.4 of its atom's shortest bond.", "A label such as O1 counts that element's sites, in the structure's order.", "The values with spin–orbit coupling rest on a further run, with no atom moved and the spins started along c. All the others leave it out.", "Moments that are too large can reverse the polarisation's sign, as they do in iron."], "caution": "Some of these results are doubtful; see the notes after them.", "values": {"magnetic_order": "ferromagnetic", "kind_of_order_is_decided_in_this_method": true, "net_moment_μB_per_formula_unit": 1.14, "magnetisation_T": 0.1, "site_moments_μB": {"Bi": -0.09, "Ni": 1.67, "O1": -0.11, "O2": -0.04}, "spin_polarisation_at_fermi_level_percent": -72, "with_spin_orbit": {"sizes_of_spin_moments_μB": {"Ni": 1.67}, "net_spin_moment_μB_per_formula_unit": 1.2}, "without_it_on_the_same_k_points": {"sizes_of_spin_moments_μB": {"Ni": 1.67}, "net_spin_moment_μB_per_formula_unit": 1.2}, "list_of_orders": [{"order": "parallel spins", "energy_meV_per_magnetic_atom": 0}, {"order": "spins opposed in none of the Ni–Ni pairs at 5.51 Å and all at 5.79 Å", "energy_meV_per_magnetic_atom": 14.1}, {"order": "spins opposed in 2/3 of the Ni–Ni pairs at 5.51 Å and 2/3 at 5.79 Å", "energy_meV_per_magnetic_atom": 15.5}, {"order": "spins opposed in 1/3 of the Ni–Ni pairs at 5.51 Å and 1/6 at 5.79 Å", "energy_meV_per_magnetic_atom": 15.8}]}, "structure": {"cell": {"a": 5.506, "c": 14.527}, "sites": [["Bi", "3a", 0, 0, 0], ["Ni", "3a", 0, 0, 0.4908], ["In", "3a", 0, 0, 0.2794], ["In", "3a", 0, 0, 0.7868], ["O", "9b", 0.0104, 0.2895, 0.3935], ["O", "9b", 0.0355, 0.6775, 0.5566]], "relaxed_in": "r²SCAN+U (U = 2.4 eV on Ni)", "starting_structure": "a calculated one from the Alexandria database"}, "ground_state": {"method": "r²SCAN+U", "program": "dft", "energy_above_hull_meV_per_atom": 94}, "notes_on_the_results": {"notes": ["By their coarse meshes of k-points, the list's energies can be several meV off.", "The polarisation is averaged over about 0.1 eV, and is negative since it favours the minority spin.", "This is the lowest state found from eight collinear starts. The list's distances and energies, per Ni, are from rougher runs with fewer k-points, on the structure relaxed from parallel spins. With the two compared states relaxed and with the full k-points, the best other state lies 10.6 meV per Ni higher. The list leaves out further states, from +37 up.", "The electrons with a U may settle in several states, and this is the lowest that a search found in this cell. A run that starts from free atoms' orbitals, with high parallel spins, ends instead in another metallic state. That lies 8 meV per atom above the lowest state that a search of the orbitals finds, with both on a starting guess that a learned potential had relaxed and DFT hadn't.", "It isn't a half-metal: the minority spin has a gap of 2.66 eV, but the Fermi level lies 0.06 eV below it.", "The crystal comes out as a metal with its U, which suits insulators: a U favours moments, and an order of charges or orbitals that would open a gap can be missed."]}}